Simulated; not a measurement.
{"formula": "Hf2InC", "space_group": "P6_3/mmc", "property": "the elastic constants, and the bulk, shear and Young's moduli, in HSE06", "method": {"name": "small strains in HSE06, starting from the crystal as relaxed in HSE06", "program": "dft", "run_in": "HSE06", "as_run": ["The DFT code strained the relaxed crystal in HSE06. Its stresses are corrected for a coarse k-mesh by runs of r²SCAN. r²SCAN has next to no gap there, so a second coarse mesh checks that correction."], "in_general": "The crystal is relaxed in HSE06, with D3 dispersion if its ground state is in HSE06+D3 or has layers, chains or molecules, and strained slightly along each independent direction, in its magnetic order. Each cell's atoms are relaxed on a coarse k-mesh, and r²SCAN's change of stress on a fine one corrects for that, except in magnetic, correlated or nearly gapless insulators. The moduli are Hill's means at 0 K. The DFT code relaxes the crystal and each strained cell's atoms, and gives the stresses. Our own scripts combine them and fit the constants.", "caveats": ["Those differ slightly, which adds to the error of any difference between the runs, and can by itself fail a check."]}, "values": {"bulk_modulus_in_HSE06_in_GPa": 140, "shear_modulus_in_HSE06_in_GPa": 105, "Young's_modulus_in_HSE06_in_GPa": 252}, "structure": {"cell": {"a": 3.317, "c": 14.818}, "sites": [["Hf", "4f", "1/3", "2/3", 0.5819], ["In", "2c", "1/3", "2/3", 0.25], ["C", "2a", 0, 0, 0]], "relaxed_in": "HSE06", "starting_structure": "a calculated one from the Materials Project"}, "notes_on_the_results": {"notes": ["The DFT code strained the relaxed crystal in HSE06. Its stresses are corrected for a coarse k-mesh by runs of r²SCAN. r²SCAN has next to no gap there, so a second coarse mesh checks that correction.", "Elastic constants in GPa (atoms relaxed under strains of about 2%, x along a and y in the plane of a and b): C₁₁ = 301, C₁₂ = 65.3, C₁₃ = 64.3, C₃₃ = 269, C₄₄ = 92.2.", "A polycrystal, by Hill's mean: bulk modulus 140 GPa, shear modulus 105 GPa, Young's modulus 252 GPa, Poisson's ratio 0.20.", "With 128 k-points on the coarse mesh in place of 98, the bulk and shear moduli are 140 and 104 GPa, and single strains' stiffnesses move by up to 2%.", "Held at HSE06's lattice and not its own, and with its atoms relaxed, r²SCAN gives a bulk modulus of 137 GPa and a shear modulus of 100 GPa."], "on_the_method": {"caveats": ["With 128 k-points on the coarse mesh in place of 98, the bulk and shear moduli are 140 and 104 GPa, and single strains' stiffnesses move by up to 2%."]}}, "run_times": {"this_calculation": ["r²SCAN relaxation in a fixed cell for the elastic constants, 5 runs (8 atoms, 2,000 k-points): from 17 s (3 steps) to 2.4 min (4 steps) on 16 vCPUs (AMD EPYC), summing to 6.3 min.", "HSE06 relaxation in a fixed cell for the elastic constants, 4 runs (8 atoms, 98 k-points): from 62 s (3 steps) to 4.1 min (4 steps) on 16 vCPUs, summing to 10 min.", "r²SCAN single point for the elastic constants, 8 runs (8 atoms): from 4 s (98 k-points) to 7 s (128 k-points) on 4 vCPUs (AMD EPYC), summing to 44 s.", "r²SCAN single point for the elastic constants, 2 runs (8 atoms, 2,000 k-points): 14 to 15 s each on 4 vCPUs (AMD EPYC).", "r²SCAN single point for the elastic constants, 2 runs (8 atoms, 2,000 k-points): 35 to 55 s each on 16 vCPUs (Intel Xeon).", "HSE06 single point for the elastic constants, 4 runs (8 atoms, 128 k-points): 30 s to 2.2 min each on 16 vCPUs, summing to 4.4 min.", "Together these used 6.0 vCPU-hours."]}}